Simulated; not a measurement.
{"formula": "NiCrTeO6", "space_group": "P-31c", "property": "Bader charges", "method": {"name": "r²SCAN+U (U = 2.4 eV on Ni and 1 eV on Cr), with Bader's analysis of the density", "program": "our DFT code", "known_error": "In our tests on over 100 crystals, our DFT code's and VASP's mean charges of an element differed by 0.01 e in the median, and by about 0.3 e at most, in perchlorates, where our DFT code's match a calculation with all the electrons."}, "notes": ["A Bader charge is not an oxidation state: in a salt it's usually smaller, and in an alloy it also counts how the atoms share the space.", "Our own script averages the atoms' charges, and gives any maximum of the density on a bond between two like atoms of a non-metal or metalloid to those atoms.", "Electrons between the atoms, as in an electride, count as an atom's unless the density has a maximum there.", "The values leave out spin–orbit coupling.", "The remaining notes are on the crystal's structure and ground state.", "r²SCAN+U can choose the wrong magnetic order, or give one to a crystal that really has none."], "caution": "The crystal's structure or ground state is in some doubt; see the notes after the results.", "structure": {"cell": {"a": 5.002, "c": 8.801}, "sites": [["Ni", "2b", 0, 0, 0], ["Cr", "2c", "1/3", "2/3", 0.25], ["Te", "2d", "2/3", "1/3", 0.25], ["O", "12i", 0.0023, 0.3522, 0.1332]], "relaxed_in": "r²SCAN+U (U = 2.4 eV on Ni and 1 eV on Cr)", "starting_structure": "a calculated one from the Open Quantum Materials Database"}, "values": {"mean_charges_e": {"Ni": 1.44, "Cr": 2.08, "Te": 3.42, "O": -1.16}, "mean_basin_volumes_Å3": {"Ni": 9.3, "Cr": 6.7, "Te": 8.5, "O": 11.8}}, "ground_state": {"method": "r²SCAN+U", "program": "our DFT code", "energy_above_hull_meV_per_atom": 78, "magnetic_order": "ferrimagnetic"}, "notes_on_the_results": {"notes": ["The remaining notes are on the crystal's structure and ground state.", "The Cr ions lie on a symmetry axis and, by a rough count from the net moment, may have their d level partly filled, and no run started from a Jahn–Teller distortion that alternates from ion to ion. So r²SCAN+U could have missed a gap that needs such a distortion, or an order of the orbitals or charges.", "The crystal comes out as a metal with its U, which suits insulators: a U favours moments, and an order of charges or orbitals that would open a gap can be missed."]}, "run_times": {"this_property": ["Our DFT code, r²SCAN+U single point with Bader charges (18 atoms, 600 k-points, spin-polarised): 42 s on 16 vCPUs (AMD EPYC)."]}}